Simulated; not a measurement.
{"formula": "SrScAsO", "space_group": "Pmc2_1", "property": "relaxed structure and formation energy", "method": {"name": "r²SCAN", "program": "dft", "known_error": "On compounds other than oxides and halides in our tests, it missed measured formation enthalpies by 0.06 eV per atom and volumes by 1.6% on average. Its competing phases and elements may have used any of our builds. Put on one zero, their energies agreed within 0.13 meV per atom in nine of ten, but about one magnetic run in fifty ended in another state."}, "notes": ["A learned potential took the relaxation's first steps, and DFT finished it. No distortion of lower symmetry was looked for, except any that an order of spins or orbitals brings, so the crystal may be unstable against one.", "The hull is built from a list of measured and predicted phases of these elements, in the same method. Most of those were relaxed by a learned potential and then loosely by DFT, which in a few left the potential's cell as it was.", "In our tests the cohesive energies of 22 transition metals missed by 0.4 eV per atom on average, and a compound carries its elements' errors in proportion.", "Our list of phases has no other structure of this formula, so none was compared.", "The gap in r²SCAN is typically 20 to 30% too narrow, by our tests."], "caution": "Some of these results are doubtful; see the notes after them.", "structure": {"cell": {"a": 4.547, "b": 6.989, "c": 6.239}, "sites": [["Sr", "2a", 0, 0.2118, 0], ["Sc", "2b", 0.5, 0.3942, 0.3922], ["As", "2a", 0, 0.238, 0.5073], ["O", "2b", 0.5, 0.3673, 0.0684]], "relaxed_in": "r²SCAN", "before_relaxation": {"source": "a calculated one from the Open Quantum Materials Database", "space_group": "Pmc2_1", "cell": {"a": 4.494, "b": 7.032, "c": 6.241}, "sites": [["Sr", "2a", 0, 0.2081, 0], ["Sc", "2b", 0.5, 0.3959, 0.3906], ["As", "2a", 0, 0.235, 0.5089], ["O", "2b", 0.5, 0.3656, 0.0664]]}}, "values": {"formation_energy_eV_per_atom": -2.322, "energy_above_hull_meV_per_atom": 126, "cohesive_energy_eV_per_atom": 5.21, "band_gap_eV": 1.74, "gap_is_direct": false, "least_direct_gap_eV": 1.85, "density_g_per_cm3": 3.74, "volume_Å3_per_atom": 24.78, "magnetic_order": "none", "dimensions_of_bonding": 3, "is_polar": true, "nearest_neighbours_Å": {"Sc–O": 2.0, "Sr–O": 2.56, "Sc–As": 2.62}, "neighbours": {"Sr": "2 O at 2.56 Å (126° apart) and 3 As (1 at 3.08, 1 at 3.14 and 1 at 3.17 Å) [SrO₂As₃ trigonal bipyramid; 1 more As at 3.85 Å]", "Sc": "2 O at 2.00 and 2.03 Å (129° apart) and 2 As at 2.62 Å [ScO₂As₂ tetrahedron, angles 101 to 129°]", "As": "2 Sc at 2.62 Å (120° apart) and 3 Sr (1 at 3.08, 1 at 3.14 and 1 at 3.17 Å)", "O": "2 Sc at 2.00 and 2.03 Å (118° apart) and 2 Sr at 2.56 Å"}, "shortest_distances_of_other_pairs_Å": {"Sc–Sc": 3.45, "Sr–Sc": 3.58}, "lowest_mixture_of_other_formulas": [{"formula": "Sr3ScAs3", "space_group": "Pnma", "share_of_atoms": 0.583, "formation_energy_eV_per_atom": -1.442, "structure_is_by_analogy": true}, {"formula": "Sc2O3", "space_group": "Ia-3", "share_of_atoms": 0.417, "formation_energy_eV_per_atom": -3.857, "structure_is_from": "the Materials Project"}], "energy_above_that_mixture_meV_per_atom": 126}, "notes_on_the_results": {"notes": ["In a separate calculation of its elastic constants at 0 K, a strain lowered the structure's energy, so it came out mechanically unstable. These values are for it undistorted.", "Through its 3 As and 2 O, Sr shares edges with 2 Sr and 2 Sc, and corners with 4 Sr (Sr–O/As–Sr 126 to 173°) and 6 Sc. Through its 2 As and 2 O, Sc shares edges with 2 Sr, and corners with 6 Sr and 4 Sc (Sc–O/As–Sc 118 to 120°).", "The formation energy is relative to fcc Sr (ferromagnetic in r²SCAN, unlike the real metal; the moments lower that metal by about 8 meV per Sr atom), hcp Sc (ferromagnetic in r²SCAN, unlike the real metal; the moments lower that metal by about 40 meV per Sc atom), black As (not its usual form) and O₂ molecules.", "No moments survive from a start with parallel spins.", "The band gap is indirect, from the zone-boundary point k = (0.5, 0, 0) to the zone-boundary point k = (0.5, 0.5, 0). The least direct gap lies at the zone-boundary point k = (0.5, 0, 0). Here k is in the reciprocal axes of the conventional cell."]}, "run_times": {"relaxation_and_ground_state": ["The learned potential PET-MAD, first guess at the structure, which DFT may not use (8 atoms): 16 s on 4 vCPUs (Intel Xeon).", "r²SCAN single point, 2 runs (8 atoms): 14 s (48 k-points, spin-polarised) and 16 s (200 k-points) on 4 vCPUs (AMD EPYC).", "r²SCAN relaxation (8 atoms, 48 k-points, 6 steps): 21 s on 4 vCPUs (AMD EPYC).", "r²SCAN single point with band energies, 2 runs (8 atoms, 48 k-points): 12 s (bands at 23 k-points) and 19 s (bands at 89 k-points) on 4 vCPUs (AMD EPYC).", "Together these used 6.5 vCPU-minutes."]}}